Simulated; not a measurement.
{"formula": "Ca4InSnP2", "space_group": "Amm2", "property": "optical response and colour of a metal", "method": {"name": "r²SCAN+rVV10", "program": "dft", "known_error": "In our tests on 21 metals, its reflectance near 633 nm missed the measured one by 4 percentage points in the median, but by 19 to 28 in copper, TiN and AuAl₂, and in an earlier test by 38 in VN."}, "notes": ["The spectrum is that of independent particles, without local fields or spin–orbit coupling. The free electrons' damping isn't calculated, but taken as 0.1 eV. The transitions between bands are smeared by 0.1 eV, and their lifetimes, which would smooth peaks and dips, are left out.", "A reflectance is a flat surface's at normal incidence, and the colour is that of its mirror reflection in daylight. They and ε are means over polarisations. The film is free-standing and has that mean ε, and the sunlight is AM1.5G. The sphere is far smaller than the wavelength, and a value for a range is a mean over photon energy. The dip is the lowest clear local minimum from 390 to 750 nm, and its place is only rough.", "The lowest plasmon is taken as the first energy at which ε₁ rises through zero with an ε₂ under 2, or under 5 if that zero is sharp. The strongest peak of energy loss can lie far higher. Over 8 eV ε₁ often grazes zero, so the plasmon can be many eV wide, and another zero could have counted. Its energy hasn't been tested against measurement."], "values": {"unscreened_plasma_energy_of_free_electrons_eV": 2.41, "least_unscreened_plasma_energy_over_polarisations_eV": 0.59, "polarisation_of_plasmon_and_onset": "along b", "lowest_plasmon_eV": 12.97, "interband_onset_eV": null, "reflectance_percent": {"450 nm": 46, "550 nm": 42, "633 nm": 39, "650 nm": 40}, "permittivity_at_633_nm": {"ε1": 6.9, "ε2": 10}, "dip_in_reflectance": {"wavelength_nm": 610, "reflectance_percent": 39}, "interband_ε2": {"0.5 eV": 42, "0.75 eV": 13, "1 eV": 13, "1.25 eV": 9.7, "1.5 eV": 12, "2 eV": 10, "3 eV": 8.5, "5 eV": 4.1}, "colour_CIELAB": {"L*": 70, "a*": -1, "b*": -4, "C*": 4}, "sunlight_absorbed_by_an_opaque_piece_percent": 51, "daylight_through_a_10_nm_film_percent": 33, "width_of_hyperbolic_range_eV": 0.98, "absorption_of_a_small_sphere_in_water_um2_per_um3": {"400 to 700 nm": 19, "700 to 1350 nm": 8.6}, "mean_interband_ε2_from_800_to_2500_nm": 14}, "structure": {"cell": {"a": 5.434, "b": 4.033, "c": 20.591}, "sites": [["Ca", "2a", 0, 0, 0], ["Ca", "2a", 0, 0, 0.1896], ["Ca", "2b", 0.5, 0, 0.3799], ["Ca", "2b", 0.5, 0, 0.5711], ["In", "2a", 0, 0, 0.8278], ["Sn", "2b", 0.5, 0, 0.7443], ["P", "2a", 0, 0, 0.597], ["P", "2b", 0.5, 0, 0.9722]], "relaxed_in": "r²SCAN+rVV10", "starting_structure": "a calculated one from the Open Quantum Materials Database"}, "ground_state": {"method": "r²SCAN+rVV10", "program": "dft", "energy_above_hull_meV_per_atom": 142, "magnetic_order": "none"}, "notes_on_the_results": {"notes": ["The free electrons' plasma energy is 2.41 eV (2.0 along a, 3.6 along b and 0.6 along c). The plasmon is given for light polarised along b, where the crystal conducts best. That polarisation's ε₁ first rises through zero at 0.28 eV, but with an ε₂ of 123 that is too damped to count as a plasmon. The lowest zero that is sharp, or has little loss, is the plasmon at 12.97 eV.", "Up to 8 eV, the mean ε₂ of the transitions between bands has local peaks of 63 at 0.4 eV and 16 at 2.6 eV. For light polarised along b, the ε₂ of the transitions between bands is already over 1 at 0.3 eV, the lowest energy that is looked at, so no onset is given. A clear window, in which it stays under 1 just above the plasmon, is looked for only where the plasmon lies under 5 eV.", "At 633 nm, by axis, ε is 6.7 + 19i along a, −0.75 + 3.7i along b and 15 + 8.0i along c. Depending on the polarisation, it reflects 48% along a, 32% along b and 38% along c, a contrast of 16 points.", "Between 0.5 and 5 eV, a small sphere of it in water absorbs with its most prominent peak at 4.67 eV, where its cross-section for each volume is 92 μm² per μm³ and ε is −2.4 + 2.7i for the polarisation that absorbs most. The sphere's plasmon needs ε₁ near −3.5 and a small ε₂.", "From 0.53 eV to 1.51 eV the crystal is hyperbolic: ε₁ is negative for one polarisation and positive for another, and in both larger in size than ε₂. The loss matters least at 0.80 eV, where ε is 28 + 18i along a, −44 + 19i along b and 16 + 7.0i along c. Its lower end is set by the negative ε₁, and just beyond it ε is −101 + 105i along b. Its upper end is set by the positive ε₁, and just beyond it ε is 11 + 11i along c."]}, "run_times": {"this_property": ["r²SCAN+rVV10 single point with independent-particle optics (8 atoms, 336 k-points, 168-point k-mesh for the optics, 122 bands, k·p interpolation between the k-points): 2.4 min on 4 vCPUs (Intel Xeon)."]}}